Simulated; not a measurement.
{"formula": "Fe3PdPt6", "space_group": "P2_1/m", "property": "magnetic ground state among collinear orders", "method": {"name": "r²SCAN", "program": "dft", "known_error": "On metals of V to Ni other than oxides and halides in our tests, it told rightly whether a magnet has a net moment or is an antiferromagnet in 82 of 96, made strong magnets' net moments 14% too large on average, and gave moments to 13 of 22 that have no magnetic order. Its competing phases and elements may have used any of our builds. Put on one zero, their energies agreed within 0.13 meV per atom in nine of ten, but about one magnetic run in fifty ended in another state."}, "notes": ["The moments are spins alone, and a site's is that within a sphere whose radius is about 0.4 of its atom's shortest bond.", "A label such as Fe1 counts that element's sites, in the structure's order.", "The values with spin–orbit coupling rest on a further run, with no atom moved and the spins started along c. All the others leave it out.", "Moments that are too large can reverse the polarisation's sign, as they do in iron.", "r²SCAN puts the magnetic metals Cr, Fe and Co too low in energy beside many of their compounds, so one that has been made can seem unstable, most of all where that element is among its competing phases.", "In our tests r²SCAN made most magnetic metals' net moments too large, a few by over half. A weak moment can be several times too large, and even a large one may not be real."], "caution": "Some of these results are doubtful; see the notes after them.", "values": {"magnetic_order": "ferromagnetic", "kind_of_order_is_decided_in_this_method": true, "net_moment_μB_per_formula_unit": 12.08, "magnetisation_T": 0.97, "site_moments_μB": {"Fe1": 3.32, "Fe2": 3.43, "Fe3": 3.34, "Pd": 0.15, "Pt1": 0.38, "Pt2": 0.38, "Pt3": 0.35, "Pt4": 0.33, "Pt5": 0.37, "Pt6": 0.39}, "spin_polarisation_at_fermi_level_percent": -47, "with_spin_orbit": {"sizes_of_spin_moments_μB": {"Fe": {"from": 3.3, "to": 3.41}, "Pd": 0.14, "Pt": 0.35}, "net_spin_moment_μB_per_formula_unit": 11.91}, "without_it_on_the_same_k_points": {"sizes_of_spin_moments_μB": {"Fe": {"from": 3.32, "to": 3.43}, "Pd": 0.16, "Pt": 0.36}, "net_spin_moment_μB_per_formula_unit": 12.08}, "list_of_orders": [{"order": "parallel spins", "energy_meV_per_magnetic_atom": 0}, {"order": "spins opposed in none of the Fe1–Fe3 pairs at 2.72 Å, none of the Fe1–Fe1 pairs at 2.75 Å, half of the Fe2–Fe3 pairs at 3.81 Å and half of the Fe2–Fe2 pairs at 4.74 Å", "energy_meV_per_magnetic_atom": 8.3}, {"order": "spins opposed in none of the Fe1–Fe3 pairs at 2.72 Å, none of the Fe1–Fe1 pairs at 2.75 Å, none of the Fe2–Fe3 pairs at 3.81 Å and all of the Fe2–Fe2 pairs at 4.74 Å", "energy_meV_per_magnetic_atom": 10.4}, {"order": "spins opposed in all of the Fe1–Fe3 pairs at 2.72 Å, none of the Fe1–Fe1 pairs at 2.75 Å, all of the Fe2–Fe3 pairs at 3.81 Å and none of the Fe2–Fe2 pairs at 4.74 Å", "energy_meV_per_magnetic_atom": 87}]}, "structure": {"cell": {"a": 8.625, "b": 3.86, "c": 8.696, "beta": 90.41}, "sites": [["Fe", "2e", 0.0509, 0.25, 0.3998], ["Fe", "2e", 0.2488, 0.25, 0.9944], ["Fe", "2e", 0.8523, 0.25, 0.7986], ["Pd", "2e", 0.4509, 0.25, 0.6001], ["Pt", "2e", 0.1368, 0.25, 0.6967], ["Pt", "2e", 0.3345, 0.25, 0.2919], ["Pt", "2e", 0.5609, 0.25, 0.9026], ["Pt", "2e", 0.6545, 0.25, 0.1969], ["Pt", "2e", 0.7637, 0.25, 0.5044], ["Pt", "2e", 0.9567, 0.25, 0.1004]], "relaxed_in": "r²SCAN", "starting_structure": "a calculated one from the Alexandria database"}, "ground_state": {"method": "r²SCAN", "program": "dft", "energy_above_hull_meV_per_atom": 20}, "notes_on_the_results": {"notes": ["By their coarse meshes of k-points, the list's energies can be several meV off.", "The polarisation is averaged over about 0.1 eV, and is negative since it favours the minority spin.", "This is the lowest state found from 37 collinear starts. The list's distances and energies, per Fe, are from rougher runs with fewer k-points, on the structure relaxed from parallel spins. With the two compared states relaxed and with the full k-points, the best other state of short period (spins opposed in none of the Fe1–Fe3 pairs at 2.72 Å, none of Fe1–Fe1 at 2.75 Å, none of Fe2–Fe3 at 3.81 Å and all of Fe2–Fe2 at 4.74 Å) lies 10.1 meV per Fe higher. An order that turns over less often, as with two layers up and two down, or unevenly, as with one spin in four, lies closer to parallel spins, at +8.6 meV per Fe with the full k-points, but isn't counted as the best other state. The list leaves out further states, from +15.1 up."]}}